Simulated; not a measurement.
{"formula": "Sr3Mn2PuO9", "space_group": "C2/m", "property": "effective masses", "method": {"name": "r²SCAN+U without spin–orbit coupling or phonons, as the bare bands' conductivity masses, averaged over each edge's carriers at 300 K", "program": "The DFT code and BoltzTraP2 26.3.1"}, "notes": ["A carrier's mass is the harmonic mean over directions.", "The distance to the next band is the least at one k-point, among the states within 0.1 eV of the edge.", "The moments are held in their order, which a real crystal may have lost at 300 K. Another order, even of nearly the same energy, can halve or double a heavy mass.", "Values are capped at 50 mₑ. A heavier mass is only rough, and the interpolation's noise can make it far too light.", "These masses can depend strongly on the U, and with the same U two codes differed by a quarter in one of our tests. Real carriers in such a crystal may hop as small polarons, which are left out.", "In reality an actinide's 5f bands are much changed by spin–orbit coupling and by correlation, which are left out, so the figures for any edge that is made of them are only a rough guide.", "The remaining notes are on the crystal's structure and ground state.", "A partly filled 5f shell has several states in r²SCAN, and a calculation can end in one that is up to 0.1 eV per atom above the lowest, with another gap and another ranking of the magnetic orders. An order of the 5f electrons can distort a crystal far more here than it really does: in our tests it strained a cubic one by 3.5%.", "r²SCAN puts the filled 5f levels of plutonium too high and the empty ones too low, so the real gap may be much wider than r²SCAN's, as it was by 1.5 to 2 eV in our tests of three dioxides.", "With spin–orbit coupling a gap in r²SCAN+U is usually too narrow, so it needn't be nearer the real one than the gap without.", "r²SCAN+U can choose the wrong magnetic order, or give one to a crystal that really has none."], "caution": "Some of these results are doubtful; see the notes after them.", "values": {"electron_mass_mₑ": 0.61, "electron_masses_by_direction_mₑ": {"along [10−1]": 0.21, "at 18° from [101]": 22, "along b": 43}, "electron_density_of_states_mass_mₑ": 3.5, "effective_density_of_conduction_states_at_300_K_per_cm3": 1.6e+20, "distance_to_the_next_conduction_band_of_its_spin_eV": 0.11, "hole_mass_mₑ": 4.5, "hole_masses_by_direction_mₑ": {"along b": 1.5, "at 10° from [10−1]": "over 50", "at 25° from the normal to the ab plane": "over 50"}, "hole_density_of_states_mass_mₑ": 8.5, "effective_density_of_valence_states_at_300_K_per_cm3": 6.2e+20, "distance_to_the_next_valence_band_of_its_spin_eV": 0.08}, "structure": {"cell": {"a": 9.8, "b": 5.57, "c": 7.009, "beta": 90.84}, "sites": [["Sr", "2a", 0, 0, 0], ["Sr", "4i", 0.3337, 0, 0.6999], ["Mn", "4i", 0.3319, 0, 0.1557], ["Pu", "2c", 0, 0, 0.5], ["O", "2b", 0, 0.5, 0], ["O", "4e", 0.25, 0.25, 0], ["O", "4i", 0.159, 0, 0.3161], ["O", "8j", 0.0952, 0.2633, 0.6787]], "relaxed_in": "r²SCAN+U (U = 1.7 eV on Mn)", "starting_structure": "a calculated one from the Alexandria database"}, "ground_state": {"method": "r²SCAN+U", "program": "dft", "energy_above_hull_meV_per_atom": 52, "magnetic_order": "antiferromagnetic", "kind_of_order_is_decided_in_this_method": false}, "notes_on_the_results": {"notes": ["Holes: 1.52 mₑ along b, 120 at 10° from [10−1] and 230 at 25° from the normal to the ab plane, with a harmonic mean of 4.46. Their density-of-states mass, with all bands and valleys, is 8.50 mₑ. At the edge's own wavevector, the next band of its spin lies 0.26 eV lower. Among the states within 0.1 eV of the edge, that vertical distance falls to about 0.08 eV.", "The gap of these bands, 0.76 eV, is well under HSE06's, 1.39, so a light band's mass is probably too light.", "The magnetic cell is twice as large as the crystal's primitive cell. That folds the bands, so the next band can be the same one, brought from another wavevector.", "The remaining notes are on the crystal's structure and ground state.", "The crystal's relaxation began in space group P-3m1 with 15 atoms in the primitive cell, and didn't keep that symmetry.", "The ground state's moments on plutonium are the spins alone, without the orbital moments that spin–orbit coupling brings. The real moments on plutonium, and their order, may be quite different, or they may vanish.", "The magnetic order is undecided, since a last start reached a state below the one that is given, and no other orders were tried there.", "Against the structure on which the magnetic orders were first compared, the lowest one's relaxation shifts atoms by up to 0.11 Å.", "Relaxed from bonds that are long and short in turn from ion to ion, which the starting structure's symmetry forbids, the crystal reaches a state with parallel spins that lies 29 meV per Mn or Pu atom below the state that is given, with a gap of about 0.2 eV. That shifts atoms by up to 0.37 Å, and the gain includes any tilts or other moves that come with it. So it would distort, and the values are the undistorted crystal's."], "on_the_method": {"known_error": "We have no test on magnets or on bands as narrow as its holes', whose masses depend strongly on the functional and the U, and whose real carriers often hop as small polarons."}}, "run_times": {"this_property": ["r²SCAN+U single point with band energies, 6 runs (30 atoms, 96 k-points, spin-polarised): from 66 s (bands at 46 k-points) to 6.2 min (bands at 266 k-points) on 16 vCPUs, summing to 25 min.", "BoltzTraP2, band interpolation and Boltzmann transport (30 atoms, 12 bands, 820 irreducible k-points): 25 s on 4 vCPUs (Intel Xeon).", "Together these used 6.8 vCPU-hours."]}}